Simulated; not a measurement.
{"formula": "Ba2Sc2O5", "space_group": "C2/c", "property": "Bader charges", "method": {"name": "r²SCAN, with Bader's analysis of the density", "program": "our DFT code", "known_error": "In our tests on over 100 crystals, our DFT code's and VASP's mean charges of an element differed by 0.01 e in the median, and by about 0.3 e at most, in perchlorates, where our DFT code's match a calculation with all the electrons."}, "notes": ["Sites are numbered by element in the order of the structure's list, and are given only where an element's atoms differ by 0.05 e or more.", "A Bader charge is not an oxidation state: in a salt it's usually smaller, and in an alloy it also counts how the atoms share the space.", "Our own script averages the atoms' charges, and gives any maximum of the density on a bond between two like atoms of a non-metal or metalloid to those atoms.", "The remaining notes are on the crystal's structure and ground state.", "The gap in r²SCAN is typically 20 to 30% too narrow, by our tests."], "caution": "The crystal's structure or ground state is in some doubt; see the notes after the results.", "structure": {"cell": {"a": 9.441, "b": 8.231, "c": 8.165, "beta": 91.52}, "sites": [["Ba", "8f", 0.2419, 0.4498, 0.3106], ["Sc", "8f", 0.0325, 0.2365, 0.0173], ["O", "4a", 0, 0, 0], ["O", "4c", 0.25, 0.25, 0], ["O", "4e", 0, 0.2841, 0.25], ["O", "8f", 0.1217, 0.3466, 0.5947]], "relaxed_in": "r²SCAN", "starting_structure": "a calculated one from the Materials Project"}, "values": {"mean_charges_e": {"Ba": 1.55, "Sc": 1.97, "O": -1.41}, "charges_of_unlike_sites_e": {"O1": -1.4, "O2": -1.45, "O3": -1.38, "O4": -1.41}, "mean_basin_volumes_Å3": {"Ba": 24.9, "Sc": 10.0, "O": 17.8}}, "ground_state": {"method": "r²SCAN", "program": "our DFT code", "energy_above_hull_meV_per_atom": 145, "magnetic_order": "none"}, "notes_on_the_results": {"notes": ["The remaining notes are on the crystal's structure and ground state.", "Another structure of this formula, one from the Materials Project in space group Pbam, lies 127 meV per atom below the crystal."]}, "run_times": {"this_property": ["Our DFT code, r²SCAN single point with Bader charges (18 atoms, 128 k-points): 11 s on 16 vCPUs (AMD EPYC)."]}}